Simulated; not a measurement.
{"formula": "BaCaSe2", "space_group": "R-3m", "property": "large polarons", "method": {"name": "r²SCAN+rVV10, by Fröhlich's model and Feynman's solution of it, from the band masses, the Born charges and the vibrations at Γ, with the response to a field in r²SCAN", "program": "dft", "known_error": "In our tests on six simple semiconductors and halides, the electrons' coupling lay within 20% of the value that follows from measurements in five (listed by Devreese, arXiv:cond-mat/0004497) and was half of it in CuCl (whose measured phonon we took from memory), and holes, edges of d or f bands and compounds of Pb, Bi or Po weren't tested."}, "notes": ["Spin–orbit coupling is left out. Where an edge is made of the levels of Se, other than s levels, it can change that carrier's mass severalfold, and the other values change with the mass.", "Masses are in electron masses, at the polar phonons' energy from each band edge, and α is the Fröhlich coupling. The model leaves out short-range forces, which can trap a carrier whatever its α.", "Here k is in the reciprocal vectors of the cell that is given.", "The remaining notes are on the crystal's structure and ground state.", "The gap in r²SCAN+rVV10 is typically 20 to 30% too narrow, by our tests."], "values": {"electron_frohlich_coupling": 1.71, "electron_polaron_binding_meV": 46, "electron_polaron_mass_m_e": 0.58, "hole_frohlich_coupling": 1.91, "hole_polaron_binding_meV": 52, "hole_polaron_mass_m_e": 0.79, "mean_longitudinal_polar_phonon_meV": 26}, "structure": {"cell": {"a": 4.416, "c": 21.794}, "sites": [["Ba", "3a", 0, 0, 0], ["Ca", "3b", 0, 0, 0.5], ["Se", "6c", 0, 0, 0.241]], "relaxed_in": "r²SCAN+rVV10", "starting_structure": "a calculated one from the Alexandria database"}, "ground_state": {"method": "r²SCAN+rVV10", "program": "dft", "energy_above_hull_meV_per_atom": 40, "magnetic_order": "none"}, "notes_on_the_results": {"notes": ["ε∞ is 5.05 and ε₀ is 11.6, and 1/ε∞ − 1/ε₀, as a mean over directions, is 0.112. The longitudinal polar modes that screen most lie between 22 and 30 meV.", "Electrons, at the zone-boundary point k = (0, 0.5, 1): the conductivity mass is 0.41, and α uses ⟨√m⟩² = 0.45. Summed over the polar modes, α is 1.71, and with a mean phonon of 26 meV the length √(ħ/2mω) is 18.0 Å. The polaron is bound by 46.0 meV, and its mass is 0.58. With the band's anisotropy, the coupling is taken to add to the polaron's mass as α = 1.92 would in a round band. By direction and band, the masses run from about 0.30 to 1.3 or more, so one mass stands for them only roughly.", "Holes, at Γ: the conductivity mass is 0.53, and α uses ⟨√m⟩² = 0.56. Summed over the polar modes, α is 1.91, and with a mean phonon of 26 meV the length √(ħ/2mω) is 16.1 Å. The polaron is bound by 51.6 meV, and its mass is 0.79."]}, "run_times": {"this_property": ["r²SCAN+rVV10 finite-difference Γ-point phonons with their ground state (4 atoms, 108 k-points): 47 s on 4 vCPUs (Intel Xeon).", "r²SCAN DFPT permittivity and Born charges with their ground state (4 atoms, 108 k-points, further k-points of its own for the field's response): 51 s on 4 vCPUs (Intel Xeon).", "r²SCAN+rVV10 single point with band energies, 2 runs (4 atoms, 108 k-points): 10 s (bands at 56 k-points) and 12 s (bands at 98 k-points) on 4 vCPUs (Intel Xeon).", "Together these used 8.0 vCPU-minutes."]}}